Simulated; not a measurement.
{"formula": "Sc6AsS5", "space_group": "C2/m", "property": "vacancy", "of": {"defect": "As vacancy", "charge": 0}, "method": {"name": "r²SCAN supercell, relaxed in a fixed cell", "program": "dft", "known_error": "In 25 pure metals the vacancy's energy was 0.3 eV from the measured one on average and up to 1.1 eV off; no alloy or metallic compound was checked, and of magnetic compounds only two oxides, whose O vacancies were 0.3 and 0.9 eV too high."}, "notes": ["It is in a supercell of 48 atoms that repeats every 9.8 Å.", "In the compound the chemical potential of As is at most its element's, and wherever it is lower, the vacancy costs less by as much."], "values": {"formation_energy_with_its_atom_put_in_its_element_eV": 3.4, "the_same_with_no_atom_moved_eV": 3.48, "element_as": "black As (space group Cmce, not its usual form)", "change_of_net_moment_muB": 0.0}, "structure": {"cell": {"a": 6.437, "b": 11.146, "c": 6.441, "beta": 109.44}, "sites": [["Sc", "4i", 0.2518, 0, 0.7469], ["Sc", "8j", 0.2474, 0.3325, 0.747], ["As", "2a", 0, 0, 0], ["S", "2d", 0, 0.5, 0.5], ["S", "4g", 0, 0.333, 0], ["S", "4h", 0, 0.1662, 0.5]], "relaxed_in": "r²SCAN", "starting_structure": "a calculated one from the Alexandria database"}, "ground_state": {"method": "r²SCAN", "program": "dft", "energy_above_hull_meV_per_atom": 12, "magnetic_order": "none"}, "notes_on_the_results": {"notes": ["Relaxing moves the nearest atoms: 6 Sc by 0.01 Å outwards.", "A learned potential (PET-OMat) gave DFT its first guess, and found no other low minimum by pushing the atoms around this vacancy."]}, "run_times": {"this_property": ["The learned potential PET-OMat, relaxations of a supercell with a vacancy (47 atoms, 1 defect position): 21 s on 16 vCPUs (AMD EPYC).", "r²SCAN relaxation in a fixed cell, 2 runs (24 k-points, 4 steps): 19 s (47 atoms) and 20 s (48 atoms) on 16 vCPUs (AMD EPYC).", "r²SCAN single point, 5 runs: from 12 s (47 atoms, 24 k-points) to 69 s (47 atoms, 180 k-points) on 16 vCPUs (AMD EPYC), summing to 3.0 min.", "r²SCAN single point (12 atoms, 96 k-points): 14 s on 4 vCPUs (AMD EPYC).", "Together these used 65 vCPU-minutes.", "Its runs, timed or not, include those on the perfect crystal, but not any shared ones behind its element's energy."]}}